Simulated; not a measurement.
{"formula": "Mn(N2H5)2(SO4)2", "space_group": "P-1", "property": "electric field gradients and quadrupole couplings", "method": {"name": "r²SCAN+U+rVV10 (U = 1.7 eV on Mn)", "program": "dft", "known_error": "In our tests on 74 crystals, none a known magnet or with a U, 83 quadrupole couplings lay typically 10% from the measured ones, but small ones can be far off, and in four salts with nearly degenerate d orbitals Fe's Mössbauer splittings were mostly 1.6 to 3 times too large."}, "notes": ["The gradients are for atoms at rest. Vzz is the tensor's principal value of largest size. A coupling is the size of eQVzz/h, for the isotope's tabulated quadrupole moment Q (Stone, IAEA, INDC(NDS)-0833, 2021). A site's number counts its element's sites in the structure's order.", "The gradients are those of the magnetic state, whose order, uneven filling of the orbitals or slight distortion can give a site a gradient or an asymmetry that the structure's symmetry forbids. Where it makes a site's atoms differ, the largest is given. An NQR line leaves out the hyperfine field of that order, which would split it.", "Our tests had no ²H, and no ¹⁴N in a molecule. Where water or a CH₃, NH₃ or NH₄ group turns, a measured coupling is an average, and can be far smaller.", "The remaining notes are on the crystal's structure and ground state.", "In our tests on oxides of divalent Mn or Ni, the gap in r²SCAN with a U was mostly too narrow, by up to 1.8 eV.", "r²SCAN+U+rVV10 can choose the wrong magnetic order, or give one to a crystal that really has none."], "caution": "Some of these results are doubtful; see the notes after them.", "structure": {"cell": {"a": 5.406, "b": 5.767, "c": 7.332, "alpha": 93.44, "beta": 104.29, "gamma": 99.07}, "sites": [["Mn", "1a", 0, 0, 0], ["N", "2i", 0.0697, 0.8211, 0.2674], ["N", "2i", 0.2666, 0.6756, 0.2872], ["H", "2i", 0.0951, 0.287, 0.7215], ["H", "2i", 0.1279, 0.9349, 0.3884], ["H", "2i", 0.2206, 0.5496, 0.1739], ["H", "2i", 0.2888, 0.5969, 0.4129], ["H", "2i", 0.4387, 0.7856, 0.2888], ["S", "2i", 0.3605, 0.7431, 0.7788], ["O", "2i", 0.1639, 0.7183, 0.8909], ["O", "2i", 0.3077, 0.5275, 0.6446], ["O", "2i", 0.3393, 0.9518, 0.6721], ["O", "2i", 0.3766, 0.2353, 0.0919]], "relaxed_in": "r²SCAN+U+rVV10 (U = 1.7 eV on Mn)", "starting_structure": "a measured one from the Crystallography Open Database"}, "values": {"sites": {"Mn": {"Vzz_1e21_V_per_m2": -2.87, "asymmetry": 0.55, "Vzz_axis": "at 73° to its shortest bond (to O)", "isotope": "55Mn", "quadrupole_coupling_size_MHz": 22.9, "highest_NQR_line_MHz": 6.54}, "N1": {"Vzz_1e21_V_per_m2": 10.7, "asymmetry": 0.86, "isotope": "14N", "quadrupole_coupling_size_MHz": 5.27, "highest_NQR_line_MHz": 5.09}, "N2": {"Vzz_1e21_V_per_m2": 6.42, "asymmetry": 0.15, "isotope": "14N", "quadrupole_coupling_size_MHz": 3.17, "highest_NQR_line_MHz": 2.5}, "H1": {"Vzz_1e21_V_per_m2": 2.89, "asymmetry": 0.16, "isotope": "2H", "quadrupole_coupling_size_MHz": 0.2, "highest_NQR_line_MHz": 0.158}, "H2": {"Vzz_1e21_V_per_m2": 3.26, "asymmetry": 0.14, "isotope": "2H", "quadrupole_coupling_size_MHz": 0.225, "highest_NQR_line_MHz": 0.177}, "H3": {"Vzz_1e21_V_per_m2": 3.06, "asymmetry": 0.08, "isotope": "2H", "quadrupole_coupling_size_MHz": 0.211, "highest_NQR_line_MHz": 0.163}, "H4": {"Vzz_1e21_V_per_m2": 2.4, "asymmetry": 0.06, "isotope": "2H", "quadrupole_coupling_size_MHz": 0.166, "highest_NQR_line_MHz": 0.127}, "H5": {"Vzz_1e21_V_per_m2": 2.51, "asymmetry": 0.05, "isotope": "2H", "quadrupole_coupling_size_MHz": 0.173, "highest_NQR_line_MHz": 0.132}, "S": {"Vzz_1e21_V_per_m2": -0.53, "asymmetry": 0.73, "isotope": "33S", "quadrupole_coupling_size_MHz": 0.882, "highest_NQR_line_MHz": 0.478}, "O1": {"Vzz_1e21_V_per_m2": 13.8, "asymmetry": 0.15, "isotope": "17O", "quadrupole_coupling_size_MHz": 8.56, "highest_NQR_line_MHz": 2.56}, "O2": {"Vzz_1e21_V_per_m2": 13.3, "asymmetry": 0.15, "isotope": "17O", "quadrupole_coupling_size_MHz": 8.26, "highest_NQR_line_MHz": 2.47}, "O3": {"Vzz_1e21_V_per_m2": 13.5, "asymmetry": 0.07, "isotope": "17O", "quadrupole_coupling_size_MHz": 8.34, "highest_NQR_line_MHz": 2.5}, "O4": {"Vzz_1e21_V_per_m2": 14.0, "asymmetry": 0.07, "isotope": "17O", "quadrupole_coupling_size_MHz": 8.67, "highest_NQR_line_MHz": 2.6}}}, "ground_state": {"method": "r²SCAN+U+rVV10", "program": "dft", "energy_above_hull_meV_per_atom": 91, "magnetic_order": "antiferromagnetic"}, "notes_on_the_results": {"notes": ["By Löwdin's projections, Mn's d orbitals hold 5.20 electrons, and dxy + dx²−y² − (dxz + dyz)/2 − dz² is −0.01, with z along the axis of Vzz. These counts move charge from anions to cations, so they compare only between sites with like neighbours, and to about 0.03 electron. A positive imbalance makes Vzz more positive, but uneven p orbitals, which aren't counted, often outweigh it.", "Where the asymmetry is near 1, Vzz's sign and axis say little."]}, "run_times": {"this_property": ["r²SCAN+U+rVV10 single point with electric field gradients (50 atoms, 96 k-points, spin-polarised): 41 s on 16 vCPUs (AMD EPYC).", "r²SCAN+U+rVV10 single point (50 atoms, 96 k-points, spin-polarised): 63 s on 16 vCPUs (AMD EPYC).", "Together these used 28 vCPU-minutes."]}}